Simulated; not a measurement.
{"fragment": "SiHI2", "formula": "SiHI2", "covered_by": "N*, 20 in the cell, or 14.8 a nm²", "face": "Mo₃Si(110)", "about": "Part of a network of reactions for the thermal atomic layer deposition of Mo3Si on itself. The slab was cut from the crystal at rev-vdW-DF2's lattice (a = 4.891 Å), and is 6.7 Å thick, with its lowest 44% of atoms held and Si outermost. In rev-vdW-DF2 it had the lowest surface energy of 15 endings of 5 low-index faces that aren't polar, each in its smallest cell, at chemical potentials midway between those of the film's equilibria with its two neighbouring solids. In rev-vdW-DF2's tests of this slab with Cl, CO and an adatom, a finer k-mesh than the energies' moved an energy of adsorption by up to 0.008 eV (0.5%), a wider cell (where the site was the same) by 0.005 eV (0.3%), and more held layers by 0.05 eV (3.1%), where the percentages are of those energies' mean size.", "method": "Plane-wave PAW DFT in our DFT code. rev-vdW-DF2 made the structures and vibrations, from starts that learned potentials proposed, and r²SCAN+rVV10, optB88-vdW and RPBE are single points on those structures. optB88-vdW is close kin to rev-vdW-DF2, so their agreement shows little. RPBE has no dispersion, so it binds large fragments too weakly, to the slab and to each other. A star marks what is adsorbed. Energies are electronic, with no zero-point energy unless they say so. PET-MAD ran with D3 dispersion. The slab is Mo48Si24, with its lowest 32 atoms held, in a cell of 1.35 nm² by 25 Å, with a dipole correction. Its k-mesh is 2×2 shifted for structures and 3×3 shifted for energies, which are extrapolated from a Gaussian smearing of 0.2 eV. Each energy had a search for lower electronic states. rev-vdW-DF2's also tested for a magnet, and the other methods have spin only where it found one. In a bond or a structure the slab's atoms are marked (s) and the layer's (l), and z is from the slab's highest atom under the layer alone. Atoms count as bonded within 1.22 times the sum of their covalent radii plus 0.1 Å, and hollows of different stacking aren't told apart. Wavenumbers are with the slab held still, so by the reduced mass the stretch of a bond to one of its atoms is too low, by up to about half where that atom is much the lighter. The layer is held still too, so the stretch of a heavy atom's bond to one of its light atoms can be several times too low. The layer's copies are spectators, and whatever the equation names is added to them. Every structure has that same count, which stay whole on the slab but are arranged anew, and its energy is taken against the layer alone, as its own search arranged it, which needn't be the lowest way. What is added can squeeze the spectators into the rest of a small cell, which can cost more than on a wide face at this coverage. Only a metal atom that is added, bare or in a complex, may bond to spectators, and not if one of its ligands is their like. Any other bond to one counts as another species, and so as another step. Whether such a layer would form, or last at a process's temperature, isn't tested here.", "the_layer_alone_in_rev-vdW-DF2": {"copies_by_their_bonds": {"N to 2 Mo and 2 Si": 5, "N to 1 Mo and 1 Si": 5, "N to 4 Mo": 3, "N to 2 Mo and 1 Si": 2, "N to 4 Mo and 1 Si": 2, "N to 3 Mo and 1 Si": 2, "N to 1 Mo and 2 Si": 1}, "copies_under_a_slab_atom": 4, "it_rebuilds_the_face": "It moves atoms of the slab by up to about 1.5 Å."}, "known_errors": ["Against 9 binding energies of H, O and small molecules on Ru, Rh and Ir, derived from measurements, the mean absolute error was 0.33 eV (29% of the mean size) in rev-vdW-DF2, 0.49 (43%) in r²SCAN+rVV10, 0.33 (29%) in optB88-vdW and 0.29 (25%) in RPBE. In rev-vdW-DF2, all of them were too strong. RPBE's error is mostly that of NH₃ and two alkanes, which it binds too weakly or not at all. In rev-vdW-DF2, 7 differences between them of over 0.2 eV (0.61 on average) were 25% off, and 100% had the right sign. So rev-vdW-DF2 missed our pass mark (0.2 eV and 25%, with differences under 50% off and 85% right in sign). Trends between faces are barely tested. No measured case had a halogen, a precursor or a large ligand, or was on Mo or a compound.", "That check is of clean faces. Among spectators only two values were checked, water's binding among O on Ru and CO's barrier to burning among O on Rh (with 0.44 of a layer, against the measured 0.5), and the mean absolute error was 0.18 eV (20% of the mean size) in rev-vdW-DF2, 0.33 (37%) in r²SCAN+rVV10, 0.18 (21%) in optB88-vdW and 0.27 (30%) in RPBE. These are too few for a pass.", "A lower arrangement may exist. A fragment that is no step's reactant has seldom had such a start.", "Of 161 random states and tops on covered faces, a search twice as long from another seed found one lower by over 0.1 eV for 29 (18%), by 1.12 eV at most, and only a higher one for 25. It found one for 1 of the 2 that had none.", "In 14 random cases with no spin in the narrower cells, VASP's r²SCAN+rVV10 gave the saddles' heights over their two ends within 0.008 eV of this program's on average (1.0% of their mean size), and 0.04 eV at worst."], "search": "The learned potential PET-MAD relaxed 120 starts, and then 96 changes to the lowest. Some were set aside, as two spectators came within bonding distance (58 starts); it bonded to a spectator (38 starts); one of the slab's atoms left its site (2 starts); it broke up (1 start). Another learned potential relaxed the lowest again. DFT relaxed 4 of the proposed structures.", "reaction": "2 HI(g) + SiH4(g) → SiHI2* + 2.5 H2(g)", "its_energy_eV": {"covered": {"r²SCAN+rVV10": -2.46, "optB88-vdW": -2.45, "RPBE": -1.38, "signs": "agree"}, "clean": {"rev-vdW-DF2": -3.33, "r²SCAN+rVV10": -3.3, "optB88-vdW": -3.33, "RPBE": -2.11}}, "rise_from_the_clean_face_eV": {"r²SCAN+rVV10": 0.85, "optB88-vdW": 0.87, "RPBE": 0.72, "signs": "agree"}, "in_rev-vdW-DF2": {"bonded": "Si to 1 Si", "bonded_on_the_clean_face": "I to 1 Mo (×2); Si to 1 Mo", "bonds_to_the_slab_Å": {"Si2–Si(s)": [2.37]}, "own_bonds_Å": {"I1–Si2": 2.48, "Si2–H3": 1.5, "Si2–I4": 2.46}, "bader_charge_e": -0.06, "bader_charges_e": {"I1": -0.45, "Si2": 1.46, "H3": -0.61, "I4": -0.46}, "work_function_eV": {"the_layer_alone": 5.19, "with_it": 5.13}, "wavenumbers_cm-1": "11 18 26 46 57 91 254 337 369 603 665 2116", "to_the_nearest_spectators_Å": ["Si2–N(l) 3.35", "Si2–N(l) 3.49", "I4–N(l) 3.62"], "structure_Å": "I1 0.00 0.00 2.96; Si2 -0.29 2.28 2.03; H3 -1.53 2.86 2.64; I4 1.63 3.71 2.59; Si(s) -0.16 1.94 -0.30; N(l) -0.81 0.26 -0.59; N(l) -0.98 3.18 -1.27; N(l) 4.48 3.60 0.36"}, "doubts": ["Some of these results are doubtful; see the notes after them."], "notes_on_the_results": {"doubts": ["SiHI2*, with the layer, moves an atom of the slab by about 1.61 Å, so it doesn't simply lie on the face as that was cut.", "In rev-vdW-DF2 1 of 5 starts of SiHI2* on the clean face didn't stay as they were. The lowest of those became SiI2* + H*, 0.47 eV above the given state, which may be short-lived."]}, "run_times": ["a search for a fragment's layers with the learned potential PET-MAD (100 atoms): 3,204 s on 16 vCPUs (AMD EPYC).", "anneals by molecular dynamics, and relaxations with a learned potential, and not DFT (92 atoms): 135 s on one shared H100.", "relaxations with a learned potential, and not DFT, 2 runs (92 to 96 atoms): 1 to 2 s each on one shared H100.", "rev-vdW-DF2 relaxation of a slab in our DFT code, 9 runs (92 to 96 atoms): 107 to 478 s each on 16 vCPUs (AMD EPYC, Intel Xeon).", "rev-vdW-DF2 single point on a slab in our DFT code, with a search for lower electronic states, 6 runs (92 to 96 atoms): 65 to 622 s each on 16 vCPUs (AMD EPYC, Intel Xeon).", "a search for a fragment's poses with the learned potential PET-MAD (76 atoms): 358 s on 16 vCPUs (AMD EPYC).", "a search for a fragment's poses among spectators with the learned potential PET-MAD (96 atoms): 1,192 s on 16 vCPUs (AMD EPYC).", "r²SCAN+rVV10 single point on a slab in our DFT code, with a search for lower electronic states, 3 runs (92 to 96 atoms): 331 to 445 s each on 16 vCPUs (AMD EPYC, Intel Xeon).", "optB88-vdW single point on a slab in our DFT code, with a search for lower electronic states, 3 runs (92 to 96 atoms): 55 to 106 s each on 16 vCPUs (AMD EPYC, Intel Xeon).", "RPBE single point on a slab in our DFT code, with a search for lower electronic states, 3 runs (92 to 96 atoms): 64 to 103 s each on 16 vCPUs (AMD EPYC, Intel Xeon).", "rev-vdW-DF2 force constants of an adsorbate by finite differences in our DFT code (96 atoms): 988 s on 16 vCPUs (Intel Xeon)."]}